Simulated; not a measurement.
{"formula": "BaSrCu4Si2", "space_group": "P-6m2", "property": "relaxed structure and formation energy", "method": {"name": "r²SCAN", "program": "dft", "known_error": "On alloys and other crystals with few anions or none in our tests, it missed measured formation enthalpies by 0.05 eV per atom and volumes by 1.5% on average. Its competing phases and elements may have used one too. Put on one zero, their energies agreed within 0.13 meV per atom in nine of ten, but about one magnetic run in fifty ended in another state."}, "notes": ["A learned potential took the relaxation's first steps, and DFT finished it. No distortion of lower symmetry was looked for, except any that an order of spins or orbitals brings, so the crystal may be unstable against one.", "The hull is built from a list of measured and predicted phases of these elements, in the same method. Most of those were relaxed by a learned potential and then loosely by DFT, which in a few left the potential's cell as it was.", "In our tests the cohesive energies of 22 transition metals missed by 0.4 eV per atom on average, and a compound carries its elements' errors in proportion.", "The states at the Fermi level are averaged over about 0.1 eV.", "A label such as Cu1 counts that element's sites, in the structure's order.", "The formation energy is relative to bcc Ba, fcc Sr (ferromagnetic in r²SCAN, unlike the real metal; the moments lower that metal by about 8 meV per Sr atom), fcc Cu and diamond Si.", "Our list of phases has no other structure of this formula, so none was compared."], "values": {"formation_energy_eV_per_atom": -0.303, "energy_above_hull_meV_per_atom": 6, "cohesive_energy_eV_per_atom": 3.9, "band_gap_eV": 0.0, "states_at_fermi_level_per_eV_per_atom": 0.42, "unenhanced_sommerfeld_coefficient_mJ_per_K2_per_mol_of_atoms": 0.99, "density_g_per_cm3": 5.45, "volume_Å3_per_atom": 20.39, "magnetic_order": "none", "dimensions_of_bonding": 3, "is_polar": false, "nearest_neighbours_Å": {"Cu–Si": 2.42, "Sr–Cu": 2.99, "Ba–Cu": 3.18}, "neighbours": {"Ba": "8 Cu (2 at 3.18 and 6 at 3.46 Å) and 6 Si at 3.71 Å", "Sr": "8 Cu (2 at 2.99 and 6 at 3.32 Å) and 6 Si at 3.57 Å", "Cu1": "3 Si at 2.42 Å, 3 Cu at 2.49 Å, 1 Ba at 3.18 Å and 3 Sr at 3.32 Å", "Cu2": "3 Si at 2.42 Å, 3 Cu at 2.49 Å, 1 Sr at 2.99 Å and 3 Ba at 3.46 Å", "Si": "6 Cu at 2.42 Å, 3 Sr at 3.57 Å and 3 Ba at 3.71 Å"}, "lowest_mixture_of_other_formulas": [{"formula": "BaCu2Si", "space_group": "P6_3/mmc", "share_of_atoms": 0.5, "formation_energy_eV_per_atom": -0.295, "structure_is_from": "Alexandria"}, {"formula": "Sr2Cu3Si2", "space_group": "R-3m", "share_of_atoms": 0.438, "formation_energy_eV_per_atom": -0.369, "structure_is_from": "our own calculations"}, {"formula": "Cu", "share_of_atoms": 0.062}], "energy_above_that_mixture_meV_per_atom": 6}, "structure": {"cell": {"a": 4.145, "c": 10.962}, "sites": [["Ba", "1a", 0, 0, 0], ["Sr", "1d", "1/3", "2/3", 0.5], ["Cu", "2g", 0, 0, 0.29], ["Cu", "2h", "1/3", "2/3", 0.2274], ["Si", "2i", "2/3", "1/3", 0.2586]], "relaxed_in": "r²SCAN", "before_relaxation": {"source": "a calculated one from the Open Quantum Materials Database", "space_group": "P-6m2", "cell": {"a": 4.166, "c": 10.837}, "sites": [["Ba", "1a", 0, 0, 0], ["Sr", "1d", "1/3", "2/3", 0.5], ["Cu", "2g", 0, 0, 0.2935], ["Cu", "2h", "1/3", "2/3", 0.2231], ["Si", "2i", "2/3", "1/3", 0.2561]]}}, "notes_on_the_results": {"notes": ["The relaxed crystal is itself among the listed phases, one from OQMD.", "No lower state came from starting with parallel spins."]}, "run_times": {"relaxation_and_ground_state": ["The learned potential PET-MAD, first guess at the structure, which DFT may not use (8 atoms): 14 s on 4 vCPUs (AMD EPYC).", "r²SCAN single point, 5 runs (8 atoms): from 7 s (324 k-points, light settings) to 31 s (324 k-points, spin-polarised, light settings) on 4 vCPUs (AMD EPYC), summing to 94 s.", "r²SCAN relaxation (8 atoms, 324 k-points, 5 steps): 27 s on 4 vCPUs (AMD EPYC).", "r²SCAN single point with band energies (8 atoms, 400 k-points, bands at 128 k-points): 22 s on 4 vCPUs (AMD EPYC).", "Together these used 10 vCPU-minutes."]}}